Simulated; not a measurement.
{"step": "AlH(N(CH3)2)* → AlH* + N(CH3)2*", "face": "Mo(110)", "about": "Part of a network of reactions for the thermal atomic layer deposition of Mo on itself. The slab was cut from the crystal at rev-vdW-DF2's lattice (a = 3.149 Å), and is 6.7 Å thick, with its lowest 50% of atoms held. In rev-vdW-DF2's tests of this slab with Cl, CO and an adatom, a finer k-mesh than the energies' moved an energy of adsorption by up to 0.03 eV (1.5%), a wider cell (where the site was the same) by 0.02 eV (0.8%), and more held layers by 0.02 eV (0.9%), where the percentages are of those energies' mean size. ", "method": "Plane-wave PAW DFT in our DFT code. rev-vdW-DF2 made the structures and vibrations, from starts that learned potentials proposed, and r²SCAN+rVV10, optB88-vdW and RPBE are single points on those structures. optB88-vdW is close kin to rev-vdW-DF2, so their agreement shows little, and RPBE has no dispersion, so it binds large fragments too weakly. A star marks what is adsorbed. Each fragment is alone in its cell on a clean face, where a film that grows is crowded and rough. Energies are electronic, with no zero-point energy unless they say so. The slab is Mo64, with its lowest 32 atoms held, in a cell of 1.12 nm² by 25 Å, with a dipole correction. Its k-mesh is 2×2 shifted for structures and 3×3 for energies, which are extrapolated from a Gaussian smearing of 0.2 eV. Each energy had a search for lower electronic states. rev-vdW-DF2's also tested for a magnet, and the other methods have spin only where it found one. Wavenumbers are with the slab held still, so by the reduced mass the stretch of a bond to one of its atoms is too low, by up to about half where that atom is much the lighter. Reactants and products are each at their lowest found, and apart, from runs that aren't among those timed here. Atoms count as bonded within 1.22 times the sum of their covalent radii plus 0.1 Å, and hollows of different stacking aren't told apart.", "search": "The learned potential PET-MAD began 18 scans and 40 guesses with the bonds half made, and refined the lowest, which it also tried at 24 other places. Another learned potential climbed from 32 copies of the lowest tops. A second search began from a low pose of AlH(N(CH3)2)* that DFT had relaxed, and DFT also tried pulling that apart. DFT tried 2 of the lowest paths, and a lower one may exist. Moves between sites and conformers are taken to be faster than the step. One calculator jumped between all these structures, which is the likely cause of any warning on its trajectory's energy.", "known_errors": ["Against 15 barriers of small molecules on Ru, Rh, Ir and NiAl, derived from measurements (three are those of functionals that match molecular beams, one of them RPBE), the mean absolute error was 0.41 eV (46% of the mean size) in rev-vdW-DF2, 0.50 (55%) in r²SCAN+rVV10, 0.35 (39%) in optB88-vdW and 0.16 (18%) in RPBE. On average rev-vdW-DF2 put the 7 from the gas 0.56 eV (77%) too low, the 5 splittings on the surface 0.29 eV (31%) too low and the 3 recombinations 0.28 eV (22%) too high. In rev-vdW-DF2, 29 differences between them of over 0.2 eV (0.87 on average) were 58% off, and 86% had the right sign. So rev-vdW-DF2 missed our pass mark (0.2 eV and 25%, with differences under 50% off and 85% right in sign). RPBE met it. Trends between faces are barely tested. No measured case had a halogen, a precursor or a large ligand, or was on Mo or a silicide.", "In all 26 whole reactions that were checked against tabulated enthalpies (of metal halides, carbonyls and RuO₄), all four methods put the way from the gaseous precursor to the film too far uphill, by a mean 1.6 to 1.9 eV a molecule (47% to 57% of the mean size). Their spread doesn't show this error, and how it's shared among the steps is unknown.", "A random 162 steps were searched again on PET-MAD alone, about three times as hard and from another seed. In rev-vdW-DF2 its top was over 0.1 eV lower (about 14% of a typical barrier) in 24, and that much higher in 11. Only 10 of the lower ones were converged saddles that lead to the products, and those were at most 0.5 eV lower.", "As a test of the program alone, VASP made r²SCAN+rVV10 single points on the same structures for 1099 steps of smaller fragments without spin. Its barriers differed from our DFT code's by a mean 0.004 eV (0.6% of their mean size), and by at most 0.03."], "outcome": "The top is a saddle that was converged on DFT's forces, with a negative curvature along its mode. DFT relaxations from its two sides gave the structures before and after it. Those could stop at 0.05 eV/Å, so either may be a shelf and no true minimum.", "top_above_the_reactants_eV": {"rev-vdW-DF2": 0.58, "r²SCAN+rVV10": 0.59, "optB88-vdW": 0.55, "RPBE": 0.56, "range": "0.04 eV, 7% of their mean size (0.04 eV without RPBE)"}, "reaction_energy_eV": {"rev-vdW-DF2": -0.01, "r²SCAN+rVV10": 0.01, "optB88-vdW": 0.01, "RPBE": 0.08, "range": "0.09 eV, of values near zero (0.02 eV without RPBE)", "signs": "too near zero to tell"}, "rates": {"about": "By transition-state theory, at kT/h over the highest in free energy of the top and the two sides, with no tunnelling, diffusion or count of equivalent paths. Where two fragments meet, a constant is per site, and is to be multiplied by both coverages. The adsorbate's atoms vibrate harmonically on a rigid slab, with imaginary modes and those under 50 cm⁻¹ raised to that, which understates the entropy of what is loosely bound.", "°C": [200, 300, 400], "forward": {"rev-vdW-DF2_zero_point_change_to_the_top_eV": -0.02, "rev-vdW-DF2_prefactor_over_the_top_at_300_°C_per_s": "8.1e+12", "log10_rate_constant_per_s": {"rev-vdW-DF2": [6.9, 8.0, 8.7], "r²SCAN+rVV10": [6.8, 7.9, 8.7], "optB88-vdW": [7.2, 8.2, 9.0], "RPBE": [7.1, 8.2, 8.9], "range": [0.4, 0.3, 0.3], "range_without_RPBE": [0.4, 0.3, 0.3]}}, "backward": {"rev-vdW-DF2_zero_point_change_to_the_top_eV": 0.02, "rev-vdW-DF2_prefactor_over_the_top_at_300_°C_per_s": "3.0e+12", "log10_rate_constant_per_s": {"rev-vdW-DF2": [6.0, 7.1, 8.0], "r²SCAN+rVV10": [6.1, 7.2, 8.0], "optB88-vdW": [6.5, 7.6, 8.3], "RPBE": [7.2, 8.1, 8.8], "range": [1.2, 1.0, 0.8], "range_without_RPBE": [0.5, 0.5, 0.3]}}}, "in_rev-vdW-DF2": {"apart": {"AlH(N(CH3)2)*": "Al to 3 Mo; N to 1 Mo; H to 2 Mo", "AlH*": "Al to 4 Mo; H to 1 Mo", "N(CH3)2*": "N to 2 Mo"}, "along_the_path": {"before": {"eV_against_the_top_on_the_structures_mesh": -0.28, "parting_Al1–N6_Å": 1.95, "bonded": "Al to 4 Mo; N to 1 Mo"}, "top": {"eV_against_the_top_on_the_structures_mesh": 0.0, "parting_Al1–N6_Å": 2.17, "bonded": "Al to 4 Mo; N to 1 Mo"}, "after": {"eV_against_the_top_on_the_structures_mesh": -0.31, "parting_Al1–N6_Å": 3.22, "bonded": "Al to 3 Mo; N to 2 Mo; H to 1 Mo"}}, "at_the_top": {"bonds_to_the_slab_Å": {"Al1–Mo(s)": [2.61, 2.7, 2.92, 3.23], "N6–Mo(s)": [2.27]}, "own_bonds_Å": {"Al1–N6": 2.17, "C2–N6": 1.49, "N6–C7": 1.49, "Al1–H11": 1.6}, "bader_charge_e": -0.08, "bader_charges_e": {"Al1": 1.29, "C2": 0.26, "N6": -1.25, "C7": 0.28}, "work_function_eV": {"clean": 4.84, "with_it": 4.43}, "d_band_centre_of_the_bonded_atoms_when_clean_eV": -0.21, "largest_move_of_a_slab_atom_Å": 0.09, "wavenumbers_cm-1": "113i 64 87 143 170 193 205 259 263 291 316 395 468 575 864 985 1056 1077 1100 1170 1371 1378 1398 1417 1421 1435 1829 2835 2880 2889 2924 2942 2960", "structure_Å": "Al1 0.00 0.00 2.14; C2 0.93 -2.56 2.85; H3 1.04 -3.67 2.87; H4 0.89 -2.20 3.89; H5 1.85 -2.15 2.39; N6 -0.29 -2.15 2.11; C7 -1.44 -2.57 2.95; H8 -2.39 -2.33 2.45; H9 -1.42 -2.04 3.92; H10 -1.41 -3.66 3.14; H11 0.05 0.19 3.72; Mo(s) 2.05 -1.24 -0.02; Mo(s) 1.09 1.29 0.03; Mo(s) -0.77 -1.35 0.04; Mo(s) -1.63 1.23 0.06"}}, "run_times": ["a search for a fragment's poses with the learned potential PET-MAD (75 atoms): 405 s on 16 vCPUs (AMD EPYC).", "a search for a step's saddles with the learned potential PET-MAD, 2 runs (75 atoms): 762 to 827 s each on 16 vCPUs (AMD EPYC).", "rev-vdW-DF2 search for a saddle and its ends in our DFT code, with the learned potential PET-MAD choosing the steps, 3 runs (75 atoms): 644 to 1,712 s each on 16 vCPUs (AMD EPYC, Intel Xeon).", "rev-vdW-DF2 relaxation of a slab in our DFT code (64 atoms): 29 s on 16 vCPUs (AMD EPYC).", "rev-vdW-DF2 single point on a slab in our DFT code, with a search for lower electronic states, 3 runs (64 to 75 atoms): 20 to 833 s each on 16 vCPUs (AMD EPYC, Intel Xeon).", "r²SCAN+rVV10 single point on a slab in our DFT code, with a search for lower electronic states, 2 runs (64 to 75 atoms): 165 to 166 s each on 16 vCPUs (AMD EPYC).", "optB88-vdW single point on a slab in our DFT code, with a search for lower electronic states, 2 runs (64 to 75 atoms): 41 to 204 s each on 16 vCPUs (AMD EPYC, Intel Xeon).", "RPBE single point on a slab in our DFT code, with a search for lower electronic states, 2 runs (64 to 75 atoms): 45 to 145 s each on 16 vCPUs (AMD EPYC, Intel Xeon).", "searches for saddles and their ends with a learned potential, and not DFT (75 atoms): 22 s on one shared H100.", "rev-vdW-DF2 force constants of an adsorbate by finite differences in our DFT code, 2 runs (75 atoms): 511 to 600 s each on 16 vCPUs (AMD EPYC)."]}